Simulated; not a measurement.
{"title": "Solution and diffusion of H in amorphous W₃₆Si₁₄N₅₀", "host": "amorphous W₃₆Si₁₄N₅₀", "guest": "H", "method": "Plane-wave PAW DFT in VASP 6.6.1, as means over periodic cells of 100 to 120 atoms that learned potentials quenched. The learned potential PET-MAD-S 1.6 mapped the guest's sites and hops. r²SCAN chose among them, and relaxed the lowest site and the highest saddle. PBEsol and RPBE are single points on those structures, scaled to their own volumes of the host, and may themselves prefer others. The searches, relaxations and vibrations used 400 eV, the k-point (¼, ¼, ¼), Gaussian smearing of 0.15 eV and, for most elements, cheaper PAW files. The final single points used 500 eV, a shifted 2×2×2 mesh and smearing of 0.1 eV, extrapolated to none, with the files H_GW, N_GW_new, Si, W_sv. Atoms were moved without spin. r²SCAN's final run was repeated from starting moments for the glass alone, and for another structure if that or a rough test of its own gained over 0.01 eV. The lower counts, and the other methods have no spin. r²SCAN favours moments, so a few μB in a cell needn't mean that the real glass is magnetic. The potential's own forces on the glass alone were subtracted from it, and we added weak springs against the glass's rearrangements, which it puts too low. Sites and tops were ranked by DFT's single points, less the potential's estimate of their further relaxation, and it also chose the steps of DFT's relaxations. The highest saddle was converged on DFT's forces, has a negative curvature along its mode, and was relaxed to both sides. The energies of the other sites and tops are r²SCAN's single points at structures that the potential relaxed, and so are too high, and can lie over the converged saddle. The chain's neighbours and jumps are all the potential's, and its sample of places is spread evenly over the potential's ranking.", "lab_check": "This sort of case hasn't been checked against measurements. For H in metallic glasses, the same calculation mostly gave barriers that were too high, by 30 to 80%, and too low a D.", "known_errors": "Six cells with H, O or F were repeated in r²SCAN in four ways: on a 3×3×3 mesh, at 600 eV with more exact PAW files, relaxed on the final settings, and in a second program (our DFT code). The activation energy of diffusion moved by at most 0.08 eV or 6%, and the solution energy by at most 0.03 eV or 14% for H, and 0.11 eV or 3% for O and F. The search can err by more. A harder map, from another seed, changed neither energy in three cells with H. In six with O or F it left the solution energy alone, and changed the activation energy by −7 to +3%, or once by −13% through a fall of the glass's own. In three with Cl it moved the solution energy by −0.9 to +0.2 eV (up to 70%), and the activation energy by −8 to +39%. Relaxing four more sites in DFT gave a lower total energy in 2 of 12 cells with O or F, by 8 and 24% of the activation energy, perhaps through falls of the glass's own. No other guest had these tests. They came before a further search, with the guest in each host atom's place, which a cell names if it had it. Between the cells of one glass, the activation energy of diffusion has a standard deviation of about 15%. The solution energy's is 0.06 eV for H in alloys and 0.2 eV in nitrides and carbides (of a typical 0.4 eV), 0.2 to 0.3 eV for N, O and F (about 10%), 0.3 to 0.4 eV for B, C and Cl (35 to 50%), and 0.2, 0.45 and 0.7 eV for He, S and Ar (about 20%). Br's is 0.7 eV, as large as its typical value. A smaller difference between two hosts may be chance.", "the_host": {"cells": "3 periodic cells with no surface, chosen from four or five for a low energy and no strong Bragg peak, though so small a cell can be partly ordered or demixed. Learned potentials quenched them from the melt (NEP89, under 1 GPa, at about 100 K/ps; PET-MAD-S 1.6 at about 200 K/ps), with springs to keep hot anions from pairing. The learned PET-MAD-S 1.6 annealed each briefly and kept whichever of 410 or more local disturbances, swaps of unlike atoms among them, lowered it, and r²SCAN relaxed it to about zero stress, in our DFT code, which also gave its density and modulus. Such a glass can still settle further, and a deposited film can be more porous, less pure or crystalline.", "atoms_in_a_cell": {"N": 56, "Si": 16, "W": 40}, "density_g_cm3": 10.64, "rough_bulk_modulus_GPa": 210.0, "N_within_2.2_Å_of_a_Si_by_cell": [3.2, 3.2, 3.1]}, "definitions": "The guest is one added, neutral atom in a cell of fixed size. No atom is taken out, so a slow reaction with the film could end lower. Its solution energy is that of the lowest site found, over the glass and one atom's share of H₂ gas, in the same method. The activation energy of permeation is that of the highest saddle on the lowest chain of hops found that repeats without end, in whichever direction is easiest, from the same zero, and can be negative. That of diffusion is the difference of the two. Both are for a dilute guest that has found the lowest site, with no pores, surfaces or other guests, and none of the three includes vibrations. A chain restores the glass once in each period, so any easier way that leaves it changed, as by trading places with its atoms, is missed. Sites at which the potential shows that the glass has had a fall of its own aren't used. Where DFT still finds that the glass's moves at the site or the saddle lower it without the guest, that energy counts from the lower glass. The guest's own damage can hide such a fall, and none is taken out of the total energies of the chain and the other places. Vibrations are the guest's own, harmonic, with the host held, and at the saddle the two highest count. All three can be real there, since the unstable mode also moves the host. A zero-point term is to be added to its energy. D can be off by several orders of magnitude, and by most when cold. It's the chain's mean squared jump times the quantum harmonic rate from the lowest site over the highest saddle, with no tunnelling, no other sites filled and no other saddles. Its mean over the cells is geometric. A partial volume comes from the rise in pressure and the host's rough bulk modulus, and so does the estimated change at a relaxed volume, which isn't included in any value. Neighbours are at most 15% farther than the nearest atom, or 28% once each distance is divided by the sum of the two covalent radii. atoms_near gives the x, y and z from the guest, in Å, of the atoms within 3.4 Å. Charges are Bader's.", "means_over_the_cells": {"solution_energy_eV": {"r²SCAN": -0.53, "PBEsol": -0.66, "RPBE": -0.35}, "activation_energy_of_permeation_eV": {"r²SCAN": 1.23, "PBEsol": 0.96, "RPBE": 1.3}, "activation_energy_of_diffusion_eV": {"r²SCAN": 1.76, "PBEsol": 1.62, "RPBE": 1.64}, "zero-point_terms_eV": {"r²SCAN": {"solution_energy": 0.14, "activation_energy_of_permeation": 0.05, "activation_energy_of_diffusion": -0.09}}, "log10_of_D_in_m²_per_s": {"25 °C": {"r²SCAN": -35.0, "PBEsol": -32.5, "RPBE": -32.9, "spread": 2.4}, "100 °C": {"r²SCAN": -29.2, "PBEsol": -27.3, "RPBE": -27.6, "spread": 1.9}, "400 °C": {"r²SCAN": -18.9, "PBEsol": -17.9, "RPBE": -18.0, "spread": 1.1}}, "log10_of_the_ideal_gas's_pressure_in_bar_that_half_fills_the_lowest_site": {"25 °C": {"r²SCAN": -8.1, "PBEsol": -12.4, "RPBE": -1.8, "spread": 10.6}, "100 °C": {"r²SCAN": -5.1, "PBEsol": -8.5, "RPBE": -0.1, "spread": 8.5}, "400 °C": {"r²SCAN": 0.3, "PBEsol": -1.6, "RPBE": 3.1, "spread": 4.7}}}, "methods_agree_on_the_sign_of": {"solution_energy": true, "activation_energy_of_permeation": true}, "methods'_spread_as_a_%_of_the_activation_energy_of_diffusion": 8, "by_cell": {"cell 1": {"search": "On the potential, 450 starts, 100 shakes of the lower sites and 320 rough paths gave sites at 143 places over 1 Å apart, and 43 saddles. No saddles were found to join 5 of the paths that were refined, which count by their highest points.", "solution_energy_eV": {"r²SCAN": -0.39, "PBEsol": -0.53, "RPBE": -0.23}, "activation_energy_of_permeation_eV": {"r²SCAN": 1.26, "PBEsol": 1.0, "RPBE": 1.33}, "activation_energy_of_diffusion_eV": {"r²SCAN": 1.64, "PBEsol": 1.52, "RPBE": 1.56}, "r²SCAN": {"lowest_site": {"neighbours_Å": "N 1.03", "charge_e": 0.46, "cell's_moment_μB": {"with_the_guest": 0.0, "glass_alone": 0.0}, "wavenumbers_per_cm": "501, 1044, 3279", "partial_volume_Å³": 0.8, "estimated_change_at_a_relaxed_volume_eV": -0.01, "host's_largest_move_Å": "W 0.22", "without_the_guest": "the glass relaxes back", "atoms_near": "N 0.18 -1.00 -0.14; Si 1.44 -1.33 -1.23; W -1.20 -2.21 0.63; N -0.09 2.13 -1.79; N 1.57 -0.19 -2.54; N -2.68 -1.57 -0.35; N -1.26 -1.56 2.48; N 0.51 2.95 1.29; N 3.08 -0.90 -0.77"}, "highest_saddle": {"neighbours_Å": "Si 1.63, W 1.76", "charge_e": -0.62, "cell's_moment_μB": {"with_the_guest": 0.0, "glass_alone": 0.0}, "wavenumbers_per_cm": "479i, 1445, 1845", "partial_volume_Å³": 1.9, "estimated_change_at_a_relaxed_volume_eV": -0.01, "host's_largest_move_Å": "Si 0.48", "without_the_guest": "the glass relaxes back", "atoms_near": "Si -1.31 0.95 -0.22; W -0.56 -1.62 -0.38; N 1.70 -1.16 -0.36; N -0.22 2.26 0.44; W 1.10 0.03 -2.13; N -1.01 -1.54 1.78; Si 1.01 1.81 1.63; N 1.13 0.32 2.48; N 2.27 1.61 0.50; N 0.05 -1.81 -2.37; W 2.77 -0.42 1.16; Si -0.32 -0.49 2.99; W -2.96 -0.65 0.79; W 1.38 2.56 -1.20; N -2.32 1.73 -1.47; Si -2.59 -1.05 -1.82; N -0.42 0.65 -3.24"}, "total_energies_over_the_lowest_site's_on_the_searches'_settings_eV": {"an_even_sample_of_the_places": [["1 N, 1 W", 0.41], ["2 W", 0.75], ["1 Si, 2 W", 0.92], ["1 N", 1.2], ["1 N, 1 W", 1.15], ["1 N, 3 W", 1.3], ["1 N, 2 W", 1.61], ["1 W", 1.67], ["1 N, 4 W", 1.79], ["1 N", 2.05]], "one_period_of_the_chain": [{"from": "1 Si, 1 W", "site_eV": 1.41, "jump_Å": 1.5, "through": "1 Si, 2 W", "converged_saddle_eV": 1.65}, {"from": "1 Si, 2 W", "site_eV": 1.13, "jump_Å": 1.2, "through": "1 Si, 1 W", "rough_path's_top_eV": 1.28}, {"from": "1 Si, 2 W", "site_eV": 1.1, "jump_Å": 2.2, "through": "1 N, 2 W", "top_eV": 1.22}, {"from": "3 W", "site_eV": 0.73, "jump_Å": 1.7, "through": "2 W", "top_eV": 1.62}, {"from": "3 W", "site_eV": 1.49, "jump_Å": 1.6, "through": "1 N, 2 W", "top_eV": 1.77}, {"from": "3 W", "site_eV": 1.57, "jump_Å": 1.7, "saddle": "none on the potential"}, {"from": "3 W", "site_eV": 0.9, "jump_Å": 2.0, "through": "3 W", "top_eV": 1.29}, {"from": "4 W", "site_eV": 0.67, "jump_Å": 1.3, "through": "1 N, 2 W", "top_eV": 1.18}, {"from": "1 N, 1 W", "site_eV": 1.08, "jump_Å": 1.8, "through": "1 N, 2 W", "top_eV": 1.3}, {"from": "1 N, 3 W", "site_eV": 1.06, "jump_Å": 2.0, "through": "1 N, 1 W", "top_eV": 1.71}, {"from": "2 W", "site_eV": 0.28, "jump_Å": 2.6, "through": "2 N, 3 W", "top_eV": 1.31}, {"from": "1 Si, 1 W", "site_eV": 0.35, "jump_Å": 2.3, "through": "1 Si, 1 W", "top_eV": 1.47}, {"from": "1 Si, 1 W", "site_eV": 0.62, "jump_Å": 1.9, "through": "1 Si, 1 W", "top_eV": 1.37}]}}}, "cell 2": {"search": "On the potential, 450 starts, 100 shakes of the lower sites and 500 rough paths gave sites at 147 places over 1 Å apart, and 70 saddles. No saddles were found to join 5 of the paths that were refined, which count by their highest points. Of its 192 minima, 3 weren't used, as the glass there had made a move that, on the potential, also lowers it without the guest.", "solution_energy_eV": {"r²SCAN": -0.74, "PBEsol": -0.98, "RPBE": -0.58}, "activation_energy_of_permeation_eV": {"r²SCAN": 1.24, "PBEsol": 0.98, "RPBE": 1.27}, "activation_energy_of_diffusion_eV": {"r²SCAN": 1.98, "PBEsol": 1.96, "RPBE": 1.86}, "r²SCAN": {"lowest_site": {"neighbours_Å": "W 1.86, W 1.91", "charge_e": -0.37, "cell's_moment_μB": {"with_the_guest": 0.0, "glass_alone": 0.51}, "wavenumbers_per_cm": "797, 1201, 1426", "partial_volume_Å³": -1.3, "estimated_change_at_a_relaxed_volume_eV": 0.01, "host's_largest_move_Å": "N 0.88", "without_the_guest": "the glass relaxes to another state, at -0.02 eV on the searches' settings", "atoms_near": "W 0.60 1.76 0.10; W 1.44 -0.52 1.15; N -0.30 -0.93 2.25; N 2.36 0.57 -0.42; W -0.86 -2.33 0.87; N -1.40 2.17 -0.65; N 0.39 -0.33 -2.69; N -0.63 -2.61 -1.12; W 0.23 0.91 2.89; N 1.21 -2.75 0.75; N -2.80 -1.28 0.66; W 1.72 1.04 -2.47; N -0.53 2.43 2.01; Si 0.45 -2.10 -2.38"}, "highest_saddle": {"neighbours_Å": "W 1.68, N 1.89", "charge_e": -0.25, "cell's_moment_μB": {"with_the_guest": 0.58, "glass_alone": 0.51}, "wavenumbers_per_cm": "469i, 1111, 1994", "partial_volume_Å³": 3.4, "estimated_change_at_a_relaxed_volume_eV": -0.03, "host's_largest_move_Å": "N 0.28", "without_the_guest": "the glass relaxes back", "atoms_near": "W 0.53 -1.58 0.23; N -0.33 1.63 -0.91; N 0.31 -0.63 2.03; Si 0.25 0.53 -2.10; N 1.07 -0.92 -1.80; Si -2.06 -1.17 0.33; Si -0.87 0.64 2.47; Si 0.14 2.70 0.35; N -2.37 0.14 1.58; N -0.44 2.28 1.98; N -1.29 0.23 -2.76; W -2.35 1.42 -1.52; N 2.60 -1.78 0.20; N -1.52 -2.54 1.57"}, "total_energies_over_the_lowest_site's_on_the_searches'_settings_eV": {"an_even_sample_of_the_places": [["2 W", 0.92], ["3 W", 0.86], ["1 N, 1 W", 1.24], ["1 N, 1 W", 1.23], ["1 Si, 2 W", 1.61], ["1 N, 1 W", 1.51], ["1 N, 1 W", 1.87], ["1 Si, 3 W", 1.84], ["1 N, 1 W", 2.02], ["1 N, 3 W", 2.51]], "one_period_of_the_chain": [{"from": "1 W", "site_eV": 1.37, "jump_Å": 2.7, "through": "1 N, 1 W", "converged_saddle_eV": 1.93}, {"from": "1 Si, 1 W", "site_eV": 0.76, "jump_Å": 1.9, "through": "1 Si, 2 W", "top_eV": 1.83}, {"from": "1 Si, 1 W", "site_eV": 1.36, "jump_Å": 1.7, "through": "1 N, 1 W", "top_eV": 1.74}, {"from": "1 N, 1 W", "site_eV": 0.73, "jump_Å": 1.7, "through": "2 N, 2 W", "converged_saddle_eV": 1.76}, {"from": "1 N, 1 W", "site_eV": 1.23, "jump_Å": 2.0, "through": "1 N, 1 W", "top_eV": 1.83}, {"from": "2 W", "site_eV": 0.69, "jump_Å": 1.4, "saddle": "none on the potential"}, {"from": "1 Si, 2 W", "site_eV": 1.5, "jump_Å": 1.6, "through": "1 Si, 1 W", "top_eV": 1.46}, {"from": "2 W", "site_eV": 0.76, "jump_Å": 3.0, "through": "1 N, 2 W", "top_eV": 1.86}, {"from": "1 N", "site_eV": 0.4, "jump_Å": 1.6, "through": "1 N, 1 W", "top_eV": 1.62}, {"from": "2 W", "site_eV": 0.57, "jump_Å": 1.1, "through": "1 W", "top_eV": 0.53}, {"from": "2 W", "site_eV": 0.34, "jump_Å": 2.0, "through": "1 W", "top_eV": 1.5}]}}}, "cell 3": {"search": "On the potential, 450 starts, 100 shakes of the lower sites and 342 rough paths gave sites at 134 places over 1 Å apart, and 32 saddles. No saddles were found to join 1 of the paths that were refined, which count by their highest points. Of its 173 minima, 1 wasn't used, as the glass there had made a move that, on the potential, also lowers it without the guest.", "solution_energy_eV": {"r²SCAN": -0.47, "PBEsol": -0.47, "RPBE": -0.23}, "activation_energy_of_permeation_eV": {"r²SCAN": 1.2, "PBEsol": 0.9, "RPBE": 1.29}, "activation_energy_of_diffusion_eV": {"r²SCAN": 1.67, "PBEsol": 1.37, "RPBE": 1.52}, "r²SCAN": {"lowest_site": {"neighbours_Å": "N 1.03", "charge_e": 0.45, "cell's_moment_μB": {"with_the_guest": 0.0, "glass_alone": 0.0}, "wavenumbers_per_cm": "737, 1094, 3281", "partial_volume_Å³": 1.0, "estimated_change_at_a_relaxed_volume_eV": -0.01, "host's_largest_move_Å": "N 0.26", "without_the_guest": "the glass relaxes back", "atoms_near": "N 1.01 0.01 0.20; Si 1.47 1.67 0.15; W 1.97 -1.35 -1.10; W 1.31 -1.85 1.51; N -0.83 -1.58 2.15; W -1.05 -2.60 0.40; N 0.55 2.71 1.15; N -2.83 0.28 1.11; N 1.05 -1.00 -2.71; N 1.32 2.43 -1.37; N -1.43 -2.29 -1.52; N -2.61 0.45 -1.97; N -1.36 2.98 -0.86"}, "highest_saddle": {"neighbours_Å": "N 1.26, W 1.84", "charge_e": 0.11, "cell's_moment_μB": {"with_the_guest": 0.0, "glass_alone": 0.0}, "wavenumbers_per_cm": "1136i, 903, 1750", "partial_volume_Å³": 1.1, "estimated_change_at_a_relaxed_volume_eV": -0.01, "host's_largest_move_Å": "N 0.19", "without_the_guest": "the glass relaxes back", "atoms_near": "N -1.09 0.46 0.44; W 0.02 -0.90 1.61; N 0.82 1.08 -1.73; N -0.94 -1.15 -1.66; Si 0.67 -0.61 -2.04; Si 1.76 0.85 1.25; W -0.40 1.94 1.74; W -2.31 -1.38 -0.01; N 1.78 -1.70 -1.30; W -2.41 1.63 -0.42; N 1.33 -2.33 1.62; W 0.53 -3.10 -0.17; W 1.83 2.47 -0.73; N -1.97 -1.36 2.14"}, "total_energies_over_the_lowest_site's_on_the_searches'_settings_eV": {"an_even_sample_of_the_places": [["1 N", 0.73], ["3 W", 0.49], ["2 W", 1.41], ["1 N, 1 W", 1.16], ["1 N", 1.3], ["1 N", 1.94], ["1 N, 2 W", 1.67], ["1 N, 2 W", 1.79], ["4 W", 1.97], ["1 N, 2 W", 2.21]], "one_period_of_the_chain": [{"from": "1 W", "site_eV": 0.4, "jump_Å": 1.7, "through": "1 N, 1 W", "converged_saddle_eV": 1.67}, {"from": "1 N, 1 W", "site_eV": 1.07, "jump_Å": 1.1, "through": "2 N, 1 Si, 6 W", "top_eV": 1.43}, {"from": "1 N, 1 W", "site_eV": 0.97, "jump_Å": 1.3, "through": "1 N, 3 W", "top_eV": 1.19}, {"from": "2 W", "site_eV": 0.31, "jump_Å": 2.3, "through": "1 W", "top_eV": 1.27}, {"from": "3 W", "site_eV": 0.73, "jump_Å": 2.1, "through": "1 N, 3 W", "top_eV": 1.27}, {"from": "2 W", "site_eV": 1.05, "jump_Å": 1.2, "through": "2 W", "top_eV": 1.12}, {"from": "3 W", "site_eV": 1.0, "jump_Å": 2.9, "through": "1 N, 2 W", "top_eV": 1.38}, {"from": "3 W", "site_eV": 1.08, "jump_Å": 1.9, "through": "1 Si, 2 W", "top_eV": 1.43}, {"from": "1 Si, 2 W", "site_eV": 0.4, "jump_Å": 2.1, "through": "1 Si, 1 W", "top_eV": 1.13}, {"from": "2 W", "site_eV": 0.77, "jump_Å": 1.9, "through": "1 Si, 3 W", "top_eV": 0.93}, {"from": "1 W", "site_eV": 0.9, "jump_Å": 1.0, "through": "1 W", "top_eV": 0.96}, {"from": "2 W", "site_eV": 0.85, "jump_Å": 1.0, "saddle": "none on the potential"}, {"from": "3 W", "site_eV": 0.95, "jump_Å": 1.9, "through": "1 N, 2 W", "top_eV": 1.29}, {"from": "1 N", "site_eV": 0.15, "jump_Å": 2.5, "through": "1 W", "rough_path's_top_eV": 1.73}, {"from": "2 W", "site_eV": 1.41, "jump_Å": 2.4, "through": "2 W", "converged_saddle_eV": 1.57}, {"from": "4 W", "site_eV": 0.6, "jump_Å": 2.8, "through": "1 N, 3 W", "top_eV": 0.92}]}}}}, "run_times": ["r²SCAN relaxation of the glass alone, in VASP, 3 runs (112 atoms): 455 to 638 s each on 16 vCPUs (AMD EPYC).", "a map of the guest's sites and hops on the learned potential PET-MAD-S 1.6, 3 runs (113 atoms): 2,655 to 3,990 s each on 32 vCPUs (Intel Xeon).", "r²SCAN single points, relaxations and vibrations at the guest's sites, in VASP, 3 runs (113 atoms): 1,504 to 1,687 s each on 32 vCPUs (AMD EPYC, Intel Xeon).", "final r²SCAN single point without spin, in VASP, 9 runs (112 to 113 atoms): 498 to 1,551 s each on 32 vCPUs (AMD EPYC, Intel Xeon).", "final r²SCAN single point with spin, in VASP, 5 runs (112 to 113 atoms): 1,267 to 2,889 s each on 32 vCPUs (AMD EPYC).", "r²SCAN single points with and without spin, in VASP, 6 runs (113 atoms): 359 to 558 s each on 16 vCPUs (AMD EPYC, Intel Xeon).", "final PBEsol single point without spin, in VASP, 9 runs (112 to 113 atoms): 317 to 432 s each on 32 vCPUs (AMD EPYC, Intel Xeon).", "final RPBE single point without spin, in VASP, 9 runs (112 to 113 atoms): 351 to 581 s each on 32 vCPUs (AMD EPYC, Intel Xeon).", "r²SCAN relaxation of the glass with its guest taken out, in VASP, 9 runs (112 atoms): 428 to 1,788 s each on 16 vCPUs (AMD EPYC, Intel Xeon).", "r²SCAN single points, saddles and vibrations along the guest's chains of hops, in VASP, 3 runs (113 atoms): 3,642 to 5,183 s each on 32 vCPUs (AMD EPYC, Intel Xeon).", "r²SCAN single points of the guest's gas or crystal, in VASP (2 atoms): 302 s on 16 vCPUs (AMD EPYC).", "PBEsol single points of the guest's gas or crystal, in VASP (2 atoms): 202 s on 16 vCPUs (AMD EPYC).", "RPBE single points of the guest's gas or crystal, in VASP (2 atoms): 217 s on 16 vCPUs (AMD EPYC)."]}